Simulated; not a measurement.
{"formula": "MgCuAs", "space_group": "P6_3mc", "property": "relaxed structure and formation energy", "method": {"name": "r²SCAN", "program": "dft", "known_error": "On compounds other than oxides and halides in our tests, it missed measured formation enthalpies by 0.06 eV per atom and volumes by 1.6% on average. Its competing phases and elements may have used any of our builds. Put on one zero, their energies agreed within 0.13 meV per atom in nine of ten, but about one magnetic run in fifty ended in another state."}, "notes": ["A learned potential took the relaxation's first steps, and DFT finished it. No distortion of lower symmetry was looked for, except any that an order of spins or orbitals brings, so the crystal may be unstable against one.", "The hull is built from a list of measured and predicted phases of these elements, in the same method. Most of those were relaxed by a learned potential and then loosely by DFT, which in a few left the potential's cell as it was.", "In our tests the cohesive energies of 22 transition metals missed by 0.4 eV per atom on average, and a compound carries its elements' errors in proportion.", "The formation energy is relative to hcp Mg, fcc Cu and black As (not its usual form)."], "caution": "Some of these results are doubtful; see the notes after them.", "structure": {"cell": {"a": 4.098, "c": 6.738}, "sites": [["Mg", "2a", 0, 0, 0], ["Cu", "2b", "1/3", "2/3", 0.1827], ["As", "2b", "1/3", "2/3", 0.7963]], "relaxed_in": "r²SCAN", "before_relaxation": {"source": "a calculated one from the Alexandria database", "space_group": "P6_3mc", "cell": {"a": 4.14, "c": 6.783}, "sites": [["Mg", "2a", 0, 0, 0], ["Cu", "2b", "1/3", "2/3", 0.1841], ["As", "2b", "1/3", "2/3", 0.7959]]}}, "values": {"formation_energy_eV_per_atom": -0.402, "energy_above_hull_meV_per_atom": 45, "cohesive_energy_eV_per_atom": 3.23, "band_gap_eV": 0.09, "gap_is_direct": true, "least_direct_gap_eV": 0.09, "density_g_per_cm3": 5.52, "volume_Å3_per_atom": 16.33, "magnetic_order": "none", "dimensions_of_bonding": 3, "is_polar": true, "nearest_neighbours_Å": {"Cu–As": 2.49, "Mg–Cu": 2.67}, "neighbours": {"Mg": "6 Cu (3 at 2.67 and 3 at 3.19 Å), 6 As (3 at 2.74 and 3 at 3.10 Å) and 2 Mg at 3.37 Å [MgAs₆ octahedron, uneven bonds, angles 83 to 97°]", "Cu": "4 As (3 at 2.49 and 1 at 2.60 Å) and 6 Mg (3 at 2.67 and 3 at 3.19 Å) [CuAs₄ tetrahedron]", "As": "4 Cu (3 at 2.49 and 1 at 2.60 Å) and 6 Mg (3 at 2.74 and 3 at 3.10 Å)"}, "lowest_mixture_of_other_formulas": [{"formula": "Mg3As2", "space_group": "Ia-3", "share_of_atoms": 0.5, "formation_energy_eV_per_atom": -0.794, "structure_is_from": "the Materials Project"}, {"formula": "Cu", "share_of_atoms": 0.333}, {"formula": "MgAs4", "space_group": "P4_12_12", "share_of_atoms": 0.167, "formation_energy_eV_per_atom": -0.305, "structure_is_from": "the Materials Project"}], "energy_above_that_mixture_meV_per_atom": 45}, "measured": ["Measured on MgCuAs (P4/nmm): volume 16.31 Å³/atom (diffraction)."], "notes_on_the_results": {"notes": ["With a gap as narrow as this crystal's, r²SCAN can put the wrong valley lowest, as it does in Ge.", "Through its 6 As, Mg shares faces with 2 Mg and 3 Cu, edges with 6 Mg and 3 Cu, and corners with 12 Mg (Mg–As–Mg 131°) and 9 Cu. Through its 4 As, Cu shares faces with 3 Mg, edges with 3 Mg, and corners with 9 Mg and 12 Cu (Cu–As–Cu 108 to 111°).", "Another structure of this formula, in space group Pnma, lies 30 meV per atom below the crystal. That structure has a formation energy of −0.432 eV per atom and 16.2 Å³ per atom, and is listed with 12 atoms in its primitive cell. On its own mesh of k-points, that structure's gap is zero in r²SCAN.", "No lower state came from starting with parallel spins.", "The band gap is direct, at Γ.", "In r²SCAN, a gap as narrow as this crystal's is often half the real one, or less."]}, "run_times": {"relaxation_and_ground_state": ["The learned potential PET-MAD, first guess at the structure, which DFT may not use (6 atoms): 16 s on 4 vCPUs (AMD EPYC).", "r²SCAN single point, 5 runs (6 atoms): from 11 s (486 k-points, light settings) to 20 s (1,152 k-points) on 4 vCPUs (Intel Xeon), summing to 76 s.", "r²SCAN relaxation (6 atoms, 486 k-points, 6 steps): 23 s on 4 vCPUs (Intel Xeon).", "r²SCAN single point with band energies, 3 runs (6 atoms, 600 k-points): from 16 s (bands at 3 k-points) to 35 s (bands at 188 k-points) on 4 vCPUs (Intel Xeon), summing to 68 s.", "Together these used 12 vCPU-minutes."]}}